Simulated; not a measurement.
{"formula": "TiTe2", "space_group": "P-3m1", "property": "phonon spectrum", "method": {"name": "harmonic phonons by finite displacements in r²SCAN+rVV10", "program": "The DFT code for the forces and phonopy 4.13 for the interpolation, with our own scripts for the force constants and sums", "known_error": "In our tests on crystals that r²SCAN makes metals without moments, the entropy at 298 K was typically 2% from the measured one and at worst 13% too low (13 crystals), the highest optical frequency at Γ, without any longitudinal shift, typically 4% and at worst 14% (14), and the zone's boundary wasn't tested."}, "notes": ["The force constants are from frozen waves at 4 distinct wavevectors, on a superlattice that is at least 7 Å across.", "The electrons are smeared by 0.15 eV, which weakens any anomaly that comes from the Fermi surface.", "The sums over the modes are given whether or not the crystal survives to each temperature, and leave out anharmonicity, thermal expansion and the electrons' part.", "The k-points can move a metal's low modes far: in our tests a denser mesh raised one by half in one metal, and made a large imaginary one real in another.", "An instability that the Fermi surface causes between the calculated wavevectors could be missed, as could a weak one to a uniform strain.", "The Debye temperature is that of a Debye spectrum with the same mean frequency, and can lie far from the usual one, which rests on the sound waves.", "The dispersion's lines are in the reciprocal axes of the conventional cell, and run from Γ up to the wave that doubles the primitive cell. A point with * is interpolated, which is least sure for the lowest branches, and can make a real mode imaginary. On a superlattice under 10 Å across, a low mode with * can be off by half or more, as one was in our test of HfVGe.", "The values leave out spin–orbit coupling."], "caution": "Some of these results are doubtful; see the notes after them.", "structure": {"cell": {"a": 3.78, "c": 6.622}, "sites": [["Ti", "1a", 0, 0, 0], ["Te", "2d", "1/3", "2/3", 0.2564]], "relaxed_in": "r²SCAN+rVV10", "starting_structure": "a measured one from the Crystallography Open Database"}, "values": {"has_imaginary_modes": false, "highest_frequency_cm-1": 281, "optical_frequencies_at_gamma_cm-1": [103, 103, 146, 170, 170, 270], "frequencies_at_zone_boundary_cm-1": {"A": [26, 26, 43, 100, 100, 138, 168, 168, 281], "L": [80, 83, 107, 108, 109, 123, 143, 198, 257], "M": [87, 93, 101, 106, 108, 123, 140, 200, 261]}, "dispersion_cm-1": {"(ζ, 0, 0)": {"ζ = 0": [0, 0, 0, 103, 103, 146, 170, 170, 270], "ζ = 1/8*": [29, 38, 56, 101, 107, 136, 163, 187, 262], "ζ = 1/4*": [58, 69, 98, 98, 115, 126, 144, 211, 248], "ζ = 3/8*": [82, 86, 98, 105, 121, 122, 134, 208, 253], "ζ = 1/2": [87, 93, 101, 106, 108, 123, 140, 200, 261]}, "(ζ, ζ, 0)": {"ζ = 0": [0, 0, 0, 103, 103, 146, 170, 170, 270], "ζ = 1/6*": [63, 84, 98, 103, 115, 122, 146, 219, 238], "ζ = 1/4*": [83, 101, 102, 105, 111, 127, 163, 217, 228], "ζ = 1/3*": [92, 96, 96, 119, 119, 120, 204, 205, 205], "ζ = 1/2": [87, 93, 101, 106, 108, 123, 140, 200, 261]}, "(0, 0, ζ)": {"ζ = 0": [0, 0, 0, 103, 103, 146, 170, 170, 270], "ζ = 1/8*": [10, 10, 16, 102, 102, 145, 170, 170, 271], "ζ = 1/4*": [18, 18, 30, 101, 101, 142, 169, 169, 276], "ζ = 3/8*": [24, 24, 39, 100, 100, 139, 168, 168, 280], "ζ = 1/2": [26, 26, 43, 100, 100, 138, 168, 168, 281]}}, "density_of_states": {"bin_width_cm-1": 20, "percent_of_modes": [0, 1, 4, 6, 21, 22, 13, 7, 2, 2, 9, 3, 7, 1, 0]}, "mean_frequency_cm-1": 132, "mean_frequency_by_element_cm-1": {"Ti": 179, "Te": 109}, "debye_temperature_of_the_mean_frequency_K": 254, "widest_gap_cm-1": 0, "zero_point_energy_meV_per_atom": 24.6, "vibrational_free_energy_meV_per_atom": {"50 K": 24, "100 K": 19, "200 K": -5, "298 K": -40, "600 K": -191, "1000 K": -452}, "vibrational_entropy_J_per_K_mol_atoms": {"50 K": 4.9, "100 K": 15.0, "200 K": 29.5, "298 K": 38.9, "600 K": 56.0, "1000 K": 68.6}, "isochoric_heat_capacity_J_per_K_mol_atoms": {"50 K": 10.0, "100 K": 18.4, "200 K": 22.9, "298 K": 24.0, "600 K": 24.7, "1000 K": 24.9}, "isochoric_specific_heat_at_298_K_J_per_g_K": 0.237, "mean_on_site_force_constant_N_per_m": {"Ti": 101, "Te": 100}, "rms_displacement_along_one_axis_at_298_K_Å": {"Ti": 0.097, "Te": 0.087}, "rms_displacement_along_one_axis_at_0_K_Å": {"Ti": 0.048, "Te": 0.037}, "rms_displacement_by_axis_at_298_K_Å": {"Ti": {"c": 0.098, "perpendicular to c": 0.096}, "Te": {"c": 0.09, "perpendicular to c": 0.085}}}, "ground_state": {"method": "r²SCAN+rVV10", "program": "dft", "energy_above_hull_meV_per_atom": 0, "magnetic_order": "none"}, "notes_on_the_results": {"notes": ["The zone's boundary is listed only where a wave doubles the cell. The softest mode there has 84% of its kinetic energy on Te and 16% on Ti, and moves the atoms mostly perpendicular to c.", "The spectrum has no gap wider than 6 cm⁻¹.", "The displacements are rough, since they rest on long waves that slide layers, chains or molecules past one another.", "The remaining notes are on the crystal's structure and ground state.", "Only estimates put some other structures of this formula higher, so one may still be lower. They rest on stored DFT results in the DFT code's r²SCAN, shifted by a fit to the scale of the DFT code's r²SCAN+rVV10. Only the shift depends on structures that a learned potential relaxed."]}, "run_times": {"this_property": ["r²SCAN+rVV10 single point (3 atoms, 2,304 k-points): 14 s on 4 vCPUs (AMD EPYC).", "r²SCAN+rVV10 single point, 15 runs: from 24 s (3 atoms, 2,304 k-points) to 95 s (6 atoms, 1,152 k-points) on 16 vCPUs, summing to 12 min.", "phonopy, phonon spectrum and thermal properties from given force constants (3 atoms): 1 s on 4 vCPUs (AMD EPYC).", "phonopy, phonon density of states from given force constants (3 atoms): 1 s on 4 vCPUs (AMD EPYC).", "phonopy, phonon dispersion from given force constants (3 atoms): 2 s on 4 vCPUs (AMD EPYC).", "Together these used 3.2 vCPU-hours."]}}